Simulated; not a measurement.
{"material": "amorphous Al₆₃Hf₁₆Zr₁₆Si₅ oxide", "family": "amorphous high-κ oxides", "design": {"base": "Al", "second": "Hf", "second_percent": 16, "third": "Zr", "third_percent": 16, "fourth": "Si", "fourth_percent": 5, "nitrogen": 0}, "nominal_atomic_percent": {"Al": 23.46, "Hf": 5.96, "O": 62.76, "Si": 1.86, "Zr": 5.96}, "method": "One cell of this glass, which learned potentials quenched from the melt and DFT then relaxed. One cell's values scatter about the glass's. Springs kept the hot anions from pairing. So fast a quench leaves more disorder than a real glass has, and the composition may really crystallise or unmix. VASP then calculated the cells in r²SCAN+rVV10 at one k-point, without spin. A cell counts as relaxed if no force is over 0.15 eV/Å. A learned potential proposes how the ions follow a strain or a field, and directions in which it slides are pinned. That can leave one cell's modulus a fifth too high. The moduli are Voigt's averages, an upper bound. Neighbours are counted within 1.32 times the cation's usual distance to its three nearest anions, and their means are over the cations. The mean bond length averages each kind of bond's median. The formation energy is from the elements' crystals and molecules, whose runs had their own cutoff and k-meshes, with no correction. The electrons' responses are plain r²SCAN's. The spectrum is of independent electrons on a finer mesh, with the empty bands raised by HSE06's shift. Tauc's line is fitted where α is 30,000 to 200,000 per cm, and no gap is given where it ends well below the cells' lowest transitions. The index is at 633 nm, from ε∞ in a finite field, with that spectrum's dispersion.", "check_against_measurements": {"summary": "Against measurements on dense films and bulk glasses of oxides and oxynitrides, this method's mean error, and its root-mean-square error in a change, were: density 1% low and 5% (45 cases); Young's modulus 18% low and 21% (29 cases); index 1% high and 3% (34 cases); dielectric constant κ 3% low and 37% (76 cases); Tauc gap 13% low and 23% (31 cases, and 1 with no value). Over amorphous materials of all sorts, they were 1% high and 2% for 50 bond lengths, and 1% high and 13% for 53 coordination numbers. No formation energy or thermal conductivity was compared.", "properties": {"density": {"bar": "met", "least_change_taken_as_resolved": "12%"}, "Young's modulus": {"bar": "missed, with an error in a change of 21% (23% among films), against a bar of 11% and 64% for predicting no change", "least_change_taken_as_resolved": "26%"}, "refractive index": {"bar": "missed, with an error in a change of 4.1% among films, against a bar of 3.5% and 19% for predicting no change", "least_change_taken_as_resolved": "7%"}, "dielectric constant κ": {"bar": "missed, with an error in a change of 37% (45% among films), against a bar of 15% and 90% for predicting no change", "least_change_taken_as_resolved": "57%"}, "Tauc gap": {"bar": "missed, with an error in a change of 23%, against a bar of 9% and 39% for predicting no change", "least_change_taken_as_resolved": "26%"}, "mean bond length": {"bar": "missed, with an error in a change of 2.7% among films, against a bar of 2% and 22% for predicting no change", "least_change_taken_as_resolved": "4%"}, "mean coordination number": {"bar": "missed, with an error in a change of 13% (15% among films), against a bar of 10% and 69% for predicting no change", "least_change_taken_as_resolved": "17%"}}}, "atoms_in_the_cell": {"Al": 24, "Hf": 6, "O": 64, "Si": 2, "Zr": 6}, "density_g_per_cm3": 4.631, "youngs_modulus_gpa": 131.785, "mean_coordination": 4.974, "mean_bond_length_angstrom": 1.921, "formation_energy_ev_per_atom": -3.361, "bulk_modulus_gpa": 110.269, "shear_modulus_gpa": 50.655, "failures": [], "structure_from_the_learned_potential": {"cubic_cell_side_angstrom": 10.636, "positions_angstrom": {"Al": [[9.943, 0.002, 3.898], [1.732, 4.734, 6.787], [6.06, 10.571, 3.148], [8.195, 6.421, 0.952], [3.665, 0.815, 4.18], [0.489, 4.798, 2.662], [4.399, 5.349, 7.83], [2.18, 10.441, 6.872], [5.873, 2.811, 2.089], [9.384, 3.307, 0.624], [1.804, 5.755, 10.468], [6.594, 7.979, 3.048], [10.304, 7.341, 4.949], [0.446, 0.245, 0.69], [0.739, 2.041, 2.878], [4.314, 3.627, 10.614], [6.792, 4.752, 10.064], [3.15, 1.138, 1.606], [10.33, 10.438, 8.357], [9.438, 8.608, 10.127], [4.375, 6.724, 3.778], [9.898, 1.381, 6.127], [2.484, 8.56, 4.628], [4.195, 8.244, 6.876]], "Hf": [[1.015, 7.371, 7.667], [0.53, 7.773, 2.13], [7.476, 5.288, 4.203], [1.813, 2.411, 9.45], [7.586, 0.113, 0.526], [6.339, 7.904, 9.018]], "O": [[9.506, 10.14, 0.31], [6.016, 3.765, 0.648], [4.324, 10.542, 2.71], [9.409, 2.674, 7.244], [6.512, 1.6, 6.983], [4.171, 2.58, 1.639], [9.592, 7.443, 0.745], [1.284, 9.304, 1.084], [2.586, 8.791, 7.522], [10.284, 0.666, 2.311], [8.585, 6.688, 5.339], [5.112, 6.96, 7.653], [10.554, 3.526, 9.96], [1.271, 3.452, 7.836], [0.469, 0.189, 6.82], [3.836, 5.145, 3.389], [6.039, 6.542, 4.362], [2.716, 5.943, 7.619], [6.859, 6.535, 10.402], [7.752, 6.707, 2.58], [3.855, 2.63, 4.459], [2.114, 4.482, 5.203], [6.387, 3.662, 3.53], [0.571, 6.081, 9.227], [6.375, 0.771, 9.639], [7.822, 3.976, 8.828], [2.624, 4.215, 10.392], [2.883, 0.902, 7.971], [1.535, 1.723, 0.902], [8.548, 6.414, 8.145], [7.765, 9.005, 9.811], [2.822, 10.232, 5.239], [7.334, 8.425, 7.071], [4.959, 8.879, 10.008], [5.085, 4.78, 9.333], [10.302, 8.846, 3.763], [2.233, 1.041, 3.142], [4.637, 4.123, 6.628], [10.504, 6.176, 3.582], [6.937, 9.419, 1.945], [3.443, 10.582, 0.277], [0.072, 1.579, 4.572], [8.7, 0.246, 7.891], [6.593, 9.253, 4.356], [0.563, 0.753, 9.524], [9.933, 8.15, 6.612], [8.69, 0.277, 5.195], [3.915, 2.194, 9.666], [3.962, 7.788, 5.18], [2.436, 7.971, 2.972], [1.34, 7.623, 5.515], [5.16, 9.695, 7.371], [5.555, 0.84, 4.75], [10.084, 3.411, 2.254], [8.407, 4.76, 0.577], [0.996, 5.874, 1.395], [0.167, 5.613, 6.754], [8.465, 1.924, 10.629], [0.014, 8.779, 8.898], [2.842, 7.171, 0.039], [4.939, 7.69, 2.373], [7.356, 4.183, 5.805], [1.753, 3.598, 2.975], [6.727, 1.262, 2.115]], "Si": [[8.531, 7.353, 6.848], [2.98, 3.946, 4.007]], "Zr": [[9.861, 4.544, 8.303], [7.808, 1.98, 8.529], [4.445, 0.249, 9.158], [6.88, 10.297, 6.119], [5.78, 2.973, 5.571], [3.553, 8.63, 1.07]]}}, "structure_relaxed_by_dft": {"cubic_cell_side_angstrom": 10.625, "positions_angstrom": {"Al": [[9.919, 10.625, 3.874], [1.745, 4.728, 6.767], [6.07, 10.558, 3.152], [8.203, 6.407, 0.979], [3.663, 0.81, 4.165], [0.483, 4.785, 2.669], [4.383, 5.349, 7.842], [2.175, 10.437, 6.865], [5.874, 2.807, 2.099], [9.391, 3.294, 0.619], [1.804, 5.744, 10.456], [6.593, 7.964, 3.064], [10.283, 7.341, 4.944], [0.46, 0.233, 0.675], [0.744, 2.026, 2.851], [4.329, 3.63, 10.609], [6.807, 4.746, 10.067], [3.154, 1.14, 1.595], [10.31, 10.427, 8.352], [9.424, 8.581, 10.109], [4.329, 6.747, 3.742], [9.896, 1.375, 6.107], [2.472, 8.561, 4.626], [4.198, 8.237, 6.864]], "Hf": [[1.015, 7.371, 7.655], [0.55, 7.748, 2.128], [7.429, 5.286, 4.229], [1.832, 2.405, 9.427], [7.601, 0.111, 0.535], [6.345, 7.867, 9.022]], "O": [[9.513, 10.122, 0.278], [6.031, 3.761, 0.66], [4.334, 10.53, 2.695], [9.394, 2.672, 7.215], [6.473, 1.595, 6.997], [4.174, 2.581, 1.632], [9.588, 7.445, 0.762], [1.305, 9.295, 1.096], [2.586, 8.785, 7.511], [10.263, 0.658, 2.286], [8.566, 6.67, 5.34], [5.11, 6.95, 7.642], [10.564, 3.507, 9.948], [1.277, 3.449, 7.817], [0.465, 0.186, 6.814], [3.835, 5.143, 3.357], [5.997, 6.547, 4.342], [2.704, 5.95, 7.62], [6.864, 6.524, 10.425], [7.757, 6.685, 2.609], [3.83, 2.628, 4.459], [2.09, 4.522, 5.163], [6.377, 3.65, 3.549], [0.563, 6.07, 9.222], [6.384, 0.76, 9.641], [7.827, 3.971, 8.825], [2.638, 4.211, 10.366], [2.868, 0.908, 7.975], [1.536, 1.721, 0.898], [8.528, 6.418, 8.154], [7.753, 8.996, 9.799], [2.819, 10.229, 5.233], [7.309, 8.416, 7.071], [4.953, 8.866, 9.983], [5.106, 4.787, 9.333], [10.286, 8.833, 3.744], [2.233, 1.025, 3.125], [4.54, 4.088, 6.662], [10.512, 6.181, 3.579], [6.973, 9.404, 1.967], [3.445, 10.587, 0.265], [0.072, 1.57, 4.545], [8.68, 0.241, 7.871], [6.577, 9.242, 4.373], [0.573, 0.751, 9.506], [9.909, 8.148, 6.605], [8.68, 0.277, 5.181], [3.943, 2.207, 9.643], [3.949, 7.789, 5.175], [2.458, 7.931, 2.981], [1.328, 7.627, 5.512], [5.138, 9.7, 7.343], [5.544, 0.847, 4.741], [10.078, 3.39, 2.253], [8.428, 4.755, 0.571], [0.994, 5.852, 1.394], [0.171, 5.61, 6.748], [8.466, 1.919, 10.618], [0.016, 8.765, 8.886], [2.828, 7.164, 0.037], [4.946, 7.703, 2.352], [7.257, 4.219, 5.862], [1.753, 3.583, 2.956], [6.731, 1.26, 2.12]], "Si": [[8.509, 7.348, 6.844], [2.972, 3.952, 3.987]], "Zr": [[9.867, 4.545, 8.303], [7.803, 1.979, 8.518], [4.458, 0.259, 9.141], [6.868, 10.291, 6.126], [5.728, 2.972, 5.596], [3.561, 8.638, 1.045]]}}, "run_times": ["melt and quench on the learned potential PET-MAD-S 1.6 (with VASP's single points, to correct its pressure), 6 runs (102 atoms): 5,343 to 7,829 s each on 4 vCPUs (AMD EPYC).", "r²SCAN+rVV10 relaxation in VASP, 6 runs (102 atoms): 256 to 398 s each on 16 vCPUs (AMD EPYC, Intel Xeon).", "r²SCAN response to a field in VASP, 4 runs (102 atoms): 628 to 1,842 s each on 16 vCPUs (AMD EPYC, Intel Xeon).", "r²SCAN+rVV10 force constants in VASP, 4 runs (102 atoms): 429 to 797 s each on 16 vCPUs (AMD EPYC, Intel Xeon).", "r²SCAN+rVV10 elastic constants in VASP, 6 runs (102 atoms): 772 to 1,005 s each on 16 vCPUs (AMD EPYC).", "HSE06 levels in VASP, 4 runs (102 atoms): 116 to 252 s each on 16 vCPUs (AMD EPYC).", "r²SCAN optical spectrum in VASP, 4 runs (102 atoms): 430 to 749 s each on 16 vCPUs (AMD EPYC)."]}